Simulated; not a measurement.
{"formula": "Co3Cu2Al8", "space_group": "Cmmm", "property": "relaxed structure and formation energy", "method": {"name": "r²SCAN", "program": "dft", "known_error": "On alloys and other crystals with few anions or none in our tests, it missed measured formation enthalpies by 0.05 eV per atom and volumes by 1.5% on average. Its competing phases and elements may have used any of our builds. Put on one zero, their energies agreed within 0.13 meV per atom in nine of ten, but about one magnetic run in fifty ended in another state."}, "notes": ["A learned potential took the relaxation's first steps, and DFT finished it. No distortion of lower symmetry was looked for, except any that an order of spins or orbitals brings, so the crystal may be unstable against one.", "The hull is built from a list of measured and predicted phases of these elements, in the same method. Most of those were relaxed by a learned potential and then loosely by DFT, which in a few left the potential's cell as it was.", "In our tests the cohesive energies of 22 transition metals missed by 0.4 eV per atom on average, and a compound carries its elements' errors in proportion.", "The states at the Fermi level are averaged over about 0.1 eV.", "A label such as Co1 counts that element's sites, in the structure's order.", "The formation energy is relative to ferromagnetic fcc Co (lower in r²SCAN than its usual form), fcc Cu and fcc Al.", "Our list of phases has no other structure of this formula, so none was compared.", "r²SCAN puts the magnetic metals Cr, Fe and Co too low in energy beside many of their compounds, so one that has been made can seem unstable, most of all where that element is among its competing phases. In our tests, the formation energies of CoSb, Co₂P, Zr₂Co, HfCo₂, FeGe, FeSi and Cr₃Si lay about 0.1 to 0.2 eV per atom above measured ones, but those of Pt's alloys with Cr or Fe (CrPt₃, FePt, FePt₃ and Fe₃Pt) lay about as far below."], "values": {"formation_energy_eV_per_atom": -0.319, "energy_above_hull_meV_per_atom": 72, "cohesive_energy_eV_per_atom": 4.22, "band_gap_eV": 0.0, "states_at_fermi_level_per_eV_per_atom": 0.32, "unenhanced_sommerfeld_coefficient_mJ_per_K2_per_mol_of_atoms": 0.76, "density_g_per_cm3": 4.71, "volume_Å3_per_atom": 14.1, "magnetic_order": "none", "dimensions_of_bonding": 3, "is_polar": false, "nearest_neighbours_Å": {"Co–Al": 2.4, "Cu–Al": 2.44}, "neighbours": {"Co1": "8 Al (4 at 2.46 and 4 at 2.48 Å), 2 Cu at 2.79 Å and 4 Co at 2.80 Å", "Co2": "8 Al (2 at 2.40, 4 at 2.43 and 2 at 2.46 Å) and 2 Co at 2.80 Å", "Cu": "8 Al at 2.44 to 2.55 Å and 1 Co at 2.79 Å", "Al1": "4 Co (2 at 2.40 and 2 at 2.46 Å), 2 Cu at 2.44 Å and 6 Al (1 at 2.83, 4 at 2.89 and 1 at 2.94 Å)", "Al2": "2 Co at 2.46 Å, 2 Cu at 2.55 Å and 6 Al (1 at 2.65, 4 at 2.79 and 1 at 2.94 Å)", "Al3": "3 Co (2 at 2.43 and 1 at 2.48 Å), 2 Cu at 2.47 and 2.52 Å and 6 Al at 2.71 to 2.97 Å"}, "lowest_mixture_of_other_formulas": [{"formula": "CoCuAl3", "space_group": "P3m1", "share_of_atoms": 0.769, "formation_energy_eV_per_atom": -0.378, "structure_is_from": "our own calculations"}, {"formula": "Co2Al5", "space_group": "P6_3/mmc", "share_of_atoms": 0.179, "formation_energy_eV_per_atom": -0.408, "structure_is_from": "the Materials Project"}, {"formula": "CoAl", "space_group": "Pm-3m", "share_of_atoms": 0.051, "formation_energy_eV_per_atom": -0.537, "structure_is_from": "the Materials Project"}], "energy_above_that_mixture_meV_per_atom": 72}, "structure": {"cell": {"a": 8.02, "b": 11.348, "c": 4.028}, "sites": [["Co", "2a", 0, 0, 0], ["Co", "4h", 0.2417, 0, 0.5], ["Cu", "4i", 0, 0.2457, 0], ["Al", "4j", 0, 0.1245, 0.5], ["Al", "4j", 0, 0.3834, 0.5], ["Al", "8p", 0.2411, 0.3808, 0]], "relaxed_in": "r²SCAN", "before_relaxation": {"source": "a calculated one from the Alexandria database", "space_group": "Cmmm", "cell": {"a": 8.065, "b": 11.449, "c": 4.073}, "sites": [["Co", "2a", 0, 0, 0], ["Co", "4h", 0.2425, 0, 0.5], ["Cu", "4i", 0, 0.2462, 0], ["Al", "4j", 0, 0.1253, 0.5], ["Al", "4j", 0, 0.3828, 0.5], ["Al", "8p", 0.2408, 0.3811, 0]]}}, "notes_on_the_results": {"notes": ["No lower state came from starting with parallel or opposed spins."]}, "run_times": {"relaxation_and_ground_state": ["The learned potential PET-OMat, first guess at the structure, which DFT may not use (13 atoms): 7 s on 4 vCPUs (AMD EPYC).", "r²SCAN single point, 10 runs (13 atoms): from 10 s (216 k-points, light settings) to 34 s (180 k-points, spin-polarised, light settings) on 4 vCPUs (AMD EPYC), summing to 3.1 min.", "r²SCAN single point, 4 runs (26 atoms, spin-polarised, light settings): from 14 s (108 k-points) to 22 s (160 k-points) on 16 vCPUs, summing to 71 s.", "r²SCAN relaxation, 2 runs (13 atoms): 9 s (432 k-points, 4 steps) and 10 s (224 k-points, 5 steps) on 16 vCPUs (AMD EPYC).", "r²SCAN single point with band energies (13 atoms, 250 k-points, bands at 185 k-points): 8 s on 16 vCPUs (AMD EPYC).", "Together these used 39 vCPU-minutes."]}}